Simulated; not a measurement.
{"formula": "K2PuO4(O2)", "space_group": "C2/m", "property": "magnetic ground state among collinear orders", "method": {"name": "r²SCAN", "program": "dft", "known_error": "On compounds of Ce, Yb and the actinides in our tests, it told rightly whether a magnet has a net moment or is an antiferromagnet in 29 of 41, and gave moments to 30 of 43 that have no magnetic order."}, "notes": ["The moments are spins alone, and a site's is that within a sphere whose radius is about 0.4 of its atom's shortest bond.", "A label such as O1 counts that element's sites, in the structure's order.", "The values with spin–orbit coupling rest on a further run, with no atom moved and the spins started along c. All the others leave it out. A small change in an actinide's spin doesn't show that the coupling matters little.", "A partly filled 5f shell has several states in r²SCAN, and a calculation can end in one that is up to 0.1 eV per atom above the lowest, with another gap and another ranking of the magnetic orders.", "The moments on plutonium are the spins alone, without the orbital moment, which opposes the spin and is usually as large or larger. The real moments on plutonium, and their order, may be quite different, or they may vanish.", "r²SCAN puts the filled 5f levels of plutonium too high and the empty ones too low, so the real gap may be much wider than r²SCAN's, as it was by 1.5 to 2 eV in our tests of three dioxides.", "With spin–orbit coupling a gap in r²SCAN is usually too narrow, so it needn't be nearer the real one than the gap without."], "caution": "Some of these results are doubtful; see the notes after them.", "structure": {"cell": {"a": 7.422, "b": 11.124, "c": 5.363, "beta": 130.78}, "sites": [["K", "4g", 0, 0.3341, 0], ["Pu", "2a", 0, 0, 0], ["O", "4i", 0.1026, 0, 0.5317], ["O", "8j", 0.225, 0.1197, 0.1606]], "relaxed_in": "r²SCAN", "starting_structure": "a calculated one from the Alexandria database"}, "values": {"magnetic_order": "ferromagnetic", "kind_of_order_is_decided_in_this_method": false, "net_moment_μB_per_formula_unit": 2.0, "magnetisation_T": 0.14, "site_moments_μB": {"Pu": 0.88, "O1": 0.3}, "with_spin_orbit": {"sizes_of_spin_moments_μB": {"Pu": 0.84, "O": {"from": 0.02, "to": 0.29}}, "net_spin_moment_μB_per_formula_unit": 1.93}, "without_it_on_the_same_k_points": {"sizes_of_spin_moments_μB": {"Pu": 0.88, "O": {"from": 0.02, "to": 0.3}}, "net_spin_moment_μB_per_formula_unit": 2.0}, "list_of_orders": [{"order": "parallel spins", "energy_meV_per_magnetic_atom": 0}, {"order": "spins opposed in none of the Pu–Pu pairs at 5.36 Å, none at 5.64 Å and all at 6.69 Å", "energy_meV_per_magnetic_atom": 0.0}, {"order": "spins opposed in none of the Pu–Pu pairs at 5.36 Å, all at 5.64 Å and half at 6.69 Å", "energy_meV_per_magnetic_atom": 0.0}, {"order": "spins opposed in half of the Pu–Pu pairs at 5.36 Å, none at 5.64 Å and 1/4 at 6.69 Å", "energy_meV_per_magnetic_atom": 0.9}, {"order": "spins opposed in all of the Pu–Pu pairs at 5.36 Å, all at 5.64 Å and none at 6.69 Å", "energy_meV_per_magnetic_atom": 1.6}]}, "ground_state": {"method": "r²SCAN", "program": "dft", "energy_above_hull_meV_per_atom": 57}, "notes_on_the_results": {"notes": ["By their coarse meshes of k-points, the list's energies can be several meV off.", "The magnetic order is undecided, since the lowest states are too close to rank with confidence. One of them has opposed spins and no net moment, and the values are for another.", "This is the lowest state found from nine collinear starts. The list's distances and energies, per Pu, are from rougher runs with fewer k-points, on the structure relaxed from parallel spins. With the full k-points, and relaxed only where that promised a gain, the best other state lies within 0.1 meV per Pu of it. The list leaves out further states, from +1.7 up."]}}